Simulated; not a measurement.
{"title": "A matched pair for the selective deposition of Mo: MoO₂Cl₂, with no inhibitor, on Mo(110) and on bare HfO₂", "precursor": "MoO₂Cl₂ [dichlorodioxomolybdenum]", "co-reactant": "H₂ [hydrogen]", "series": ["Selective deposition: each precursor, with no inhibitor, on two surfaces. The first is bare Mo(110), and the second is bare amorphous HfO₂", "Selective deposition: MoO₂Cl₂ [dichlorodioxomolybdenum], with no inhibitor, on two surfaces. The first is bare Mo(110), and the second is each member in turn"], "method": "Plane-wave PAW DFT, on periodic slabs. Learned potentials quenched any glass and proposed the poses and paths, and r²SCAN+rVV10 refined the lowest, so it gives the structures, bond lengths and charges. The other functionals' energies are single points on those structures, with hybrids only where the slab has a gap. A lower pose or path may exist, and only a few sorts of first reaction were searched.", "known_errors": "Such calculations failed our test of whether they predict a measured selectivity. A kinetic rule, which we fixed beforehand, turned their energies into a call of growth on one surface, on the other, or with no selectivity. It was right for 22 of 50 published cases (44%), where always saying “no selectivity” is right for 25. Of the 25 selective cases it got 6 and had 3 backwards, and it called 9 of the other 25 selective. Where all the functionals agreed it was right for 19 of 38. On 24 further cases it got 11, as does that same guess. This tests the slabs, the energies and that rule together, and says nothing of any one energy's accuracy. The simpler comparisons of rates that are given here weren't tested themselves, and neither they nor the methods' agreement should be read as a forecast of whether or where a film grows. Each surface is one small, ideal patch, which is taken to stay as it is. A rate is that of the most reactive site that was found, however scarce, so a face with few such sites can seem as reactive as one with many. Steps, grain boundaries, dirt, later reactions, the precursor's decomposition in the gas and the growth of nuclei are left out, so a ratio of first steps' rates isn't a film's selectivity. This method's transition states missed our check against measurements: r²SCAN+rVV10 put 18 of 19, mostly of small molecules on silicon and metals, lower against the gas than experiments do, and was off by 0.38 eV on average (76% of their mean size, or 3.7 decades in a rate at 250 °C), and rev-vdW-DF2 by 0.30 eV (59%). A second check judged r²SCAN+rVV10's mean errors by pass marks that we fixed beforehand. Its measurements are mostly of small molecules, and its desorptions mostly of weakly bound ones, near 200 K. The 55 free-energy barriers to desorption from metals were 22% off, mostly too high, which passes, but is no better than guessing one value for all (rev-vdW-DF2 was 30% off, mostly too low, and misses). Without Au and Ag r²SCAN+rVV10's error is 32%, which would miss. The 31 on bare oxides and graphite were 18% off, which passes (rev-vdW-DF2 was 29% off, and misses). The 20 prefactors of desorption were 1.5 decades off, mostly too high, which only just passes, but is no better than guessing one value for all. The 16 free-energy barriers to a first reaction on metals were 26% off, mostly too low, which misses (rev-vdW-DF2 was 26% off, mostly too low, and misses). The 14 free-energy barriers to a layer's decomposition on metals were 51% off, mostly too high, which misses, and is no better than guessing one value for all (rev-vdW-DF2 was 50% off, and misses). The worst was four times too high, in a perfect layer that left its fragments no free site, and 3 more layers gave no value. The 10 chances that a precursor reacts at a collision were 4.2 decades off, too high in 8, which misses, and is no better than guessing one value for all (rev-vdW-DF2 was 4.0 decades off, too high in 8, and misses). About half of those references are our estimates from the dose that saturates a face, whereas the calculation is for its best site. The 12 chances that H₂ or CH₄ reacts at a collision with a metal were 1.6 decades off, too high in 12, which passes (rev-vdW-DF2 was 1.0 decades off, too high in 10, and passes). The 43 full layers' densities were 27% off, which misses. On metals the outcome was right for 42 of 43 molecules that react on heating, and 18 of 27 that leave whole, which misses. Another 5 of its slowest cases hadn't ended. No rate was checked for a precursor of Mo, Ru or Hf, on a native oxide, or for any precursor on a layer.", "definitions": "Energies are electronic ones, in eV, with no zero-point term. A binding energy, a top and a reaction energy count from the surface and the molecule apart, and are negative where they lie lower. A reaction's top is its highest saddle, or what stands in for one, and its products may lie higher still. Its barrier is that top above the whole molecule's bound state, as it's given. No barrier was searched between that state and the gas or a path's start, so the desorption barrier is taken as the binding's size. A reaction's values are those of the site where its path was followed, and its product may lie lower at another. A table of the fastest reaction's rates takes each method's own fastest at each temperature. A star marks what is bound to the surface, and ·H a molecule or ligand that has taken up a hydrogen.", "rates": {"about": "Rates are by transition-state theory, from each named method's energies on r²SCAN+rVV10's structures, with a value for each temperature. The spread is the range of the methods' logarithms. rev-vdW-DF2 and optB88-vdW are close kin, so their agreement shows little. Gases are ideal, with their translation, rigid rotation, symmetry number and spin. Calculated vibrations are r²SCAN+rVV10's harmonic ones, of the whole molecule and of the surface's light atoms that it engages. A small imaginary one counts as real, and any under 50 cm⁻¹ is raised to that. Estimated vibrations come from a rule of ours, which turns a gas's rigid motions into soft vibrations and is fitted to calculated ones, so their prefactors are only typical ones. On 919 calculated states, most of them outside that fit, it misses the free energy's thermal part by 12% on average (about 13-fold in a rate at 280 °C), and by far more with bulky ligands, so it's shifted to match a like calculated state where there is one. Every site is taken to cover 0.2 nm², to match the calculated one, to ignore its neighbours and to trap each molecule that strikes it while it's empty. Desorption follows from that by detailed balance. “At once” marks a constant over kT/h, about 10¹³ s⁻¹, where this theory fails and no spread is given. A reaction's rate is how fast an unreacted site is converted for good, if that were its only reaction. A product can fall back until its by-product leaves, or until a further step uses it up, which is assumed to take a second. Only the time that a site spends unreacted is counted, so a rate can exceed that step's. A reaction with no barrier, whose product lies below the bound molecule, is taken straight from the gas, with no wait as that molecule, so its rate is an upper limit. An H atom that splits off an arriving molecule on a metal is assumed not to return. The rate includes the wait for a molecule, so it can't exceed the collisions, and methods that all reach that limit may still differ on the barrier. Tunnelling, other conformers and a weakly bound molecule's free gliding are left out, so the spread isn't the whole error. These are single steps on an ideal face, and not rates of growth.", "celsius": [250, 400, 550], "pressures_Pa": {"precursor": 10, "co-reactant": 100}}, "surfaces": {"Mo(110)": {"is": "bare Mo(110)", "work_function_eV": {"r²SCAN+rVV10": 4.74}}, "bare HfO₂": {"is": "bare amorphous HfO₂", "note": "This is one patch of 1.2 nm² of one glass, whose sites differ from each other and from other patches'.", "slab's_band_edges_from_the_vacuum_eV": {"r²SCAN+rVV10": {"highest_filled": -7.09, "lowest_empty": -2.8}, "HSE06-D3(BJ)": {"highest_filled": -7.79, "lowest_empty": -2.43}}}}, "precursor_on_the_clean_surfaces": {"Mo(110)": {"cell": "1.12 nm², 64 atoms before the gas, 3×3 k-points and 540 eV", "doubts": ["Some of these results are doubtful; see the notes after them."], "whole_molecule": {"held_by": "4 bonds between its Mo and the face's Mo, 4 bonds between its O and the face's Mo and 5 bonds between its Cl and the face's Mo", "shortest_distances_Å": {"its Mo to the face's Mo": 2.39, "its O to the face's Mo": 1.91, "its Cl to the face's Mo": 2.51}, "its_most_stretched_bond": "Mo–Cl, by 27%", "bader_charge_of_the_bound_molecule_e": -2.42, "binding_energy_eV": {"r²SCAN+rVV10": -5.06, "rev-vdW-DF2": -4.54, "optB88-vdW": -4.52, "spread": "0.54 eV (11%)"}, "vibrations": "calculated", "desorption": {"log10_prefactor_per_second_at_400_C": 17.6, "log10_rate_constant_per_second": {"r²SCAN+rVV10": [-30.1, -19.5, -12.7], "rev-vdW-DF2": [-25.1, -15.5, -9.5], "optB88-vdW": [-24.9, -15.4, -9.4], "spread": [5.2, 4.1, 3.3]}}}, "fastest_reaction_by_r²SCAN+rVV10_at_400_C": {"equation": "MoO₂Cl₂ → MoO₂Cl* + Cl*", "doubts": ["Some of these results are doubtful; see the notes after them."], "sort": "scission of its Mo–Cl bond", "bader_charge_of_the_gas's_atoms_at_its_end_e": -2.71, "reaction_energy_eV": {"r²SCAN+rVV10": -5.98, "rev-vdW-DF2": -5.35, "optB88-vdW": -5.3, "spread": "0.68 eV (11%)"}, "vibrations": "calculated", "notes_on_the_results": {"doubts": ["No barrier was found on the path to its product, so its rate is an upper limit.", "Its reaction energy is that of a lower form of the product, to which no way was calculated."]}}, "log10_rate_of_the_fastest_reaction_per_site_per_second": {"r²SCAN+rVV10": [4.2, 4.2, 4.1], "rev-vdW-DF2": [4.2, 4.2, 4.1], "optB88-vdW": [4.2, 4.2, 4.1], "spread": [0.0, 0.0, 0.0]}, "other_reactions": [{"equation": "MoO₂Cl₂ → MoOCl* + O* + Cl*, in which further bonds part too", "doubts": ["Some of these results are doubtful; see the notes after them."], "r²SCAN+rVV10": {"top_eV": -5.16, "reaction_energy_eV": -6.15}, "notes_on_the_results": {"doubts": ["Another proposed path, which might be lower, came to nothing in DFT.", "One of its bonds parts where no saddle was located, so its saddle is that of another stage.", "Bonds other than its own changed too, and the energies include that."]}}], "notes_on_the_results": {"doubts": ["The bound molecule has a bond far longer than in the gas (Mo–Cl, by 27%), so it's only loosely called whole.", "The single point of the bound molecule has a force of 0.18 eV/Å, where the run that made its structure had 0.02. That run had no spin, and the single point has moments."]}}, "bare HfO₂": {"cell": "1.19 nm², 93 atoms before the gas, 1×1 k-points and 540 eV", "whole_molecule": {"held_by": "1 bond between its Mo and the face's O, 1 bond between its O and the face's Hf and 1 bond between its Cl and the face's Hf", "shortest_distances_Å": {"its Mo to the face's O": 1.87, "its O to the face's Hf": 2.09, "its Cl to the face's Hf": 2.61}, "its_most_stretched_bond": "Mo–Cl, by 15%", "bader_charge_of_the_bound_molecule_e": -0.23, "binding_energy_eV": {"r²SCAN+rVV10": -3.08, "rev-vdW-DF2": -2.62, "optB88-vdW": -2.8, "HSE06-D3(BJ)": -3.23, "ωB97M-V": -3.08, "spread": "0.61 eV (20%)"}, "vibrations": "calculated", "desorption": {"log10_prefactor_per_second_at_400_C": 17.7, "log10_rate_constant_per_second": {"r²SCAN+rVV10": [-10.6, -4.3, -0.3], "rev-vdW-DF2": [-6.2, -0.9, 2.5], "optB88-vdW": [-7.9, -2.2, 1.4], "HSE06-D3(BJ)": [-12.0, -5.4, -1.2], "ωB97M-V": [-10.6, -4.3, -0.3], "spread": [5.8, 4.5, 3.7]}}}, "fastest_reaction_by_r²SCAN+rVV10_at_400_C": {"equation": "MoO₂Cl₂ → MoO₂Cl* + Cl*", "doubts": ["Some of these results are doubtful; see the notes after them."], "sort": "scission of its Mo–Cl bond", "bader_charge_of_the_gas's_atoms_at_its_end_e": -0.29, "reaction_energy_eV": {"r²SCAN+rVV10": -2.87, "rev-vdW-DF2": -2.39, "optB88-vdW": -2.56, "HSE06-D3(BJ)": -3.0, "ωB97M-V": -2.92, "spread": "0.61 eV (21%)"}, "vibrations": "calculated", "notes_on_the_results": {"doubts": ["No barrier was found on the path to its product. By r²SCAN+rVV10 at 400 °C its product mostly falls back, so its rate rests on the assumed further step, and would be higher if that is quicker."]}}, "log10_rate_of_the_fastest_reaction_per_site_per_second": {"r²SCAN+rVV10": [-1.4, -0.9, -0.6], "rev-vdW-DF2": [-1.6, -1.1, -0.8], "optB88-vdW": [-1.7, -1.1, -0.8], "HSE06-D3(BJ)": [-1.6, -1.1, -0.7], "ωB97M-V": [-0.9, -0.6, -0.3], "spread": [0.8, 0.5, 0.5]}}}, "co_reactant_on_the_clean_surface": {"Mo(110)": {"cell": "1.12 nm², 64 atoms before the gas, 3×3 k-points and 510 eV", "whole_molecule": {"held_by": "2 bonds between its H and the face's Mo", "shortest_distances_Å": {"its H to the face's Mo": 1.88}, "its_most_stretched_bond": "H–H, by 17%", "bader_charge_of_the_bound_molecule_e": -0.17, "binding_energy_eV": {"r²SCAN+rVV10": -0.5, "rev-vdW-DF2": -0.4, "optB88-vdW": -0.35, "spread": "0.15 eV (30%)"}, "vibrations": "calculated", "desorption": {"log10_prefactor_per_second_at_400_C": 14.4, "log10_rate_constant_per_second": {"r²SCAN+rVV10": [10.2, 11.2, 11.7], "rev-vdW-DF2": [11.1, 11.9, 12.3], "optB88-vdW": [11.6, 12.3, 12.6], "spread": [1.4, 1.1, 0.9]}}}, "fastest_reaction_by_r²SCAN+rVV10_at_400_C": {"equation": "H₂ → H* + H*", "doubts": ["Some of these results are doubtful; see the notes after them."], "sort": "scission of its H–H bond", "lengths_at_its_top_Å": {"H–H, parting": 1.06}, "bader_charge_of_the_gas's_atoms_at_its_end_e": -0.98, "barrier_eV": {"r²SCAN+rVV10": 0.05, "rev-vdW-DF2": 0.07, "optB88-vdW": 0.08, "spread": "0.03 eV"}, "top_eV": {"r²SCAN+rVV10": -0.45, "rev-vdW-DF2": -0.34, "optB88-vdW": -0.27, "spread": "0.18 eV (40%)"}, "reaction_energy_eV": {"r²SCAN+rVV10": -1.62, "rev-vdW-DF2": -1.41, "optB88-vdW": -1.33, "spread": "0.29 eV (18%)"}, "vibrations": "calculated", "log10_prefactor_per_second_at_400_C": 13.0, "notes_on_the_results": {"doubts": ["By r²SCAN+rVV10 at 400 °C its H could return within a second, so its rate holds only if that H is carried off."]}}, "log10_rate_of_the_fastest_reaction_per_site_per_second": {"r²SCAN+rVV10": [6.2, 6.2, 6.1], "rev-vdW-DF2": [6.2, 6.1, 6.0], "optB88-vdW": [6.2, 6.0, 5.9], "spread": [0.0, 0.2, 0.2]}}}, "comparison": {"about": "These are calculated steps on ideal slabs, and no forecast of whether or where a film grows, even where the methods agree. A rule that we built on such steps called 22 of 50 published cases of selective deposition rightly (44%), where always saying “no selectivity” gets 25. What follows comes from the same states as the rates above. The precursor's uptake is how often an empty site gains it for at least a second. Where the bound molecule stays that long, every collision is assumed to count, less any that a calculated saddle before that state turns back. Otherwise it's the collisions times the chance of its likeliest reaction that leaves its central atom there. It has a range where a product can fall back or carry that atom off, or where the whole molecule, if it ignored its neighbours, would fill most sites but leaves within a second, as the further step that uses that state up takes a second or no time. Where r²SCAN+rVV10 has a by-product leave within that second, its calculated exit is the further step, and gives no range.", "log10_of_the_precursor's_uptake_on_Mo(110)_over_that_on_bare HfO₂": {"r²SCAN+rVV10": [0.0, 0.0, 0.0], "rev-vdW-DF2": [0.0, 0.0, "0.0 to 3.3"], "optB88-vdW": [0.0, 0.0, "0.0 to 2.2"], "spread": [0.0, 0.0, 3.3]}, "at_400_C": "By r²SCAN+rVV10, on Mo(110) the precursor binds by 5.1 eV and stays, and is assumed to be taken up at every collision, which is an upper limit, as any barrier on its way in is left out. On Mo(110) its bound state already has a bond far longer than in the gas, and so is partly reacted. On bare HfO₂ the precursor binds by 3.1 eV and stays, and is assumed to be taken up at every collision, which is an upper limit, as any barrier on its way in is left out. Its calculated uptake is within tenfold on the two by all 3 methods. It's over 1 s⁻¹ on both by all 3 methods."}, "run_times": {"about": "Measured hours of all the calculations that this pair draws on, most of which other records share. A card is a GPU.", "programs": ["dft", "dft", "PET-MAD-S 1.6.0", "simple-dftd3 1.7"], "r²SCAN+rVV10": {"core_hours": 195.78}, "rev-vdW-DF2": {"core_hours": 16.86}, "optB88-vdW": {"core_hours": 16.68}, "HSE06-D3(BJ)": {"core_hours": 15.92}, "ωB97M-V": {"core_hours": 51.31}, "searches, and other runs": {"core_hours": 57.6, "card_hours": 0.04}}}